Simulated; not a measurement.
{"formula": "CsCrP2TeS6", "space_group": "C2", "property": "relaxed structure and formation energy", "method": {"name": "r²SCAN+rVV10", "program": "dft"}, "notes": ["The values with spin–orbit coupling rest on a further run, with no atom moved and the spins started along c. All the others leave it out.", "The hull is built from a list of measured and predicted phases of these elements, in the same method. Most of those were relaxed by a learned potential and then loosely by DFT, which in a few left the potential's cell as it was.", "In our tests the cohesive energies of 22 transition metals missed by 0.4 eV per atom on average, and a compound carries its elements' errors in proportion.", "A label such as S1 counts that element's sites, in the structure's order.", "The formation energy is relative to bcc Cs, antiferromagnetic bcc Cr, black P (measured enthalpies usually start from red P or else from white P, which lies higher), trigonal Te and orthorhombic S₈.", "Our list of phases has no other structure of this formula, so none was compared.", "Its gap is called direct or indirect in the zone of the magnetic cell, which is twice as large as the crystal's primitive cell and folds its bands.", "Without a U, the gap in r²SCAN+rVV10 of a compound with moments on an open d shell can be several times too narrow.", "r²SCAN+rVV10 can choose the wrong magnetic order, or give one to a crystal that really has none."], "values": {"formation_energy_eV_per_atom": -0.654, "energy_above_hull_meV_per_atom": 47, "cohesive_energy_eV_per_atom": 3.62, "band_gap_eV": 1.83, "gap_is_direct": true, "least_direct_gap_eV": 1.83, "density_g_per_cm3": 3.1, "volume_Å3_per_atom": 27.62, "magnetic_order": "antiferromagnetic", "kind_of_order_is_decided_in_this_method": true, "net_moment_μB_per_formula_unit": 0.0, "formation_energy_with_spin_orbit_eV_per_atom": -0.653, "band_gap_with_spin_orbit_eV": 1.81, "dimensions_of_bonding": 3, "is_polar": true, "nearest_neighbours_Å": {"P–S": 2.02, "Cr–S": 2.42, "P–Te": 2.5, "Cs–S": 3.63}, "neighbours": {"Cs": "8 S at 3.63 to 4.07 Å and 2 Te at 3.74 Å [2 more S at 4.64 Å]", "Cr": "6 S (2 at 2.42, 2 at 2.43 and 2 at 2.46 Å) [CrS₆ octahedron, angles 83 to 103°]", "P": "3 S (1 at 2.02 and 2 at 2.04 Å) and 1 Te at 2.50 Å", "Te": "2 P at 2.50 Å (100° apart) and 2 Cs at 3.74 Å", "S1": "1 P at 2.04 Å, 1 Cr at 2.43 Å (P–S–Cr 86°) and 2 Cs at 3.81 and 4.07 Å", "S2 and S3": "1 P at 2.02 to 2.04 Å, 1 Cr at 2.42 to 2.46 Å (P–S–Cr 87 to 117°) and 1 Cs at 3.63 to 3.65 Å"}, "shortest_distances_of_other_pairs_Å": {"Cs–P": 4.3}, "lowest_mixture_of_other_formulas": [{"formula": "CsCrP2S7", "space_group": "C2", "share_of_atoms": 0.667, "formation_energy_eV_per_atom": -0.748, "structure_is_from": "the Materials Project"}, {"formula": "Cs2P2S6", "space_group": "Immm", "share_of_atoms": 0.121, "formation_energy_eV_per_atom": -0.851, "structure_is_from": "the Materials Project"}, {"formula": "Te", "share_of_atoms": 0.091}, {"formula": "CsCr5S8", "space_group": "C2/m", "share_of_atoms": 0.085, "formation_energy_eV_per_atom": -1.174, "structure_is_from": "the Materials Project"}, {"formula": "P", "share_of_atoms": 0.036}], "energy_above_that_mixture_meV_per_atom": 47}, "structure": {"cell": {"a": 8.987, "b": 9.482, "c": 7.18, "beta": 96.65}, "sites": [["Cs", "2a", 0, 0, 0], ["Cr", "2b", 0, 0.6317, 0.5], ["P", "4c", 0.2103, 0.2809, 0.5776], ["Te", "2b", 0, 0.1108, 0.5], ["S", "4c", 0.1488, 0.6625, 0.2411], ["S", "4c", 0.1454, 0.4586, 0.7011], ["S", "4c", 0.1743, 0.8039, 0.6485]], "relaxed_in": "r²SCAN+rVV10", "before_relaxation": {"source": "a calculated one from the Open Quantum Materials Database", "space_group": "C2", "cell": {"a": 9.058, "b": 9.503, "c": 7.461, "beta": 97.16}, "sites": [["Cs", "2a", 0, 0, 0], ["Cr", "2b", 0, 0.6175, 0.5], ["P", "4c", 0.2111, 0.2666, 0.5744], ["Te", "2b", 0, 0.0935, 0.5], ["S", "4c", 0.1455, 0.6488, 0.2509], ["S", "4c", 0.1479, 0.4459, 0.6926], ["S", "4c", 0.1724, 0.7891, 0.643]]}}, "notes_on_the_results": {"notes": ["DFT reaches this structure both by itself and after a learned potential has taken the relaxation's first steps. No distortion of lower symmetry was looked for, except any that an order of spins or orbitals brings, so the crystal may be unstable against one.", "Through its 6 S, Cr shares edges with 2 P, and corners with 2 P. Through its 3 S, P shares an edge with 1 Cr, and a corner with 1 Cr. That count leaves out Cs and Te."], "on_the_method": {"known_error": "On compounds with a large volume per atom in our tests, it missed measured formation enthalpies by 0.06 eV per atom and volumes by 1.7% on average. Its competing phases and elements may have used any of our builds. Put on one zero, their energies agreed within 0.13 meV per atom in nine of ten, but about one magnetic run in fifty ended in another state."}}, "run_times": {"relaxation_and_ground_state": ["The learned potential PET-OMat, first guess at the structure, which DFT may not use (11 atoms): 15 s on 4 vCPUs (Intel Xeon).", "r²SCAN+rVV10 single point, 8 runs (11 atoms): from 14 s (32 k-points, light settings) to 31 s (32 k-points, spin-polarised) on 4 vCPUs (Intel Xeon), summing to 3.3 min.", "r²SCAN+rVV10 single point, 8 runs (spin-polarised): from 7 s (22 atoms, 16 k-points, light settings) to 42 s (22 atoms, 72 k-points) on 16 vCPUs (Intel Xeon), summing to 2.5 min.", "r²SCAN+rVV10 relaxation, 2 runs (11 atoms, spin-polarised): 13 s (24 k-points, 7 steps) and 19 s (32 k-points, 8 steps) on 16 vCPUs (Intel Xeon).", "r²SCAN+rVV10 single point with band energies, 3 runs (22 atoms, spin-polarised): from 15 s (12 k-points, bands at 12 k-points) to 84 s (72 k-points, bands at 70 k-points) on 16 vCPUs (Intel Xeon), summing to 2.7 min.", "r²SCAN+rVV10+SOC single point with band energies (22 atoms, 12 k-points, bands at 12 k-points): 43 s on 16 vCPUs (Intel Xeon).", "Together these used 1.9 vCPU-hours."]}}